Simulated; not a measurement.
{"formula": "LuH2", "space_group": "Fm-3m", "property": "relaxed structure and ground state", "method": {"name": "optB86b-vdW", "program": "VASP 6.6.1", "in_general": "The crystal is relaxed with density functional theory in VASP, a plane-wave PAW code, using optB86b-vdW, a nonlocal van der Waals functional, with spin. DFT starts from a learned potential's guess (PET-MAD or PET-OMat) where that lies near the starting structure, and from the starting structure too where the guess goes far. A few collinear magnetic orders are tried wherever a moment survives, and the relaxation keeps the starting symmetry unless such an order lowers it. All this is at 0 K, for perfectly ordered crystals, without zero-point energy, spin–orbit coupling or a Hubbard U. VASP gives the energies, forces and stresses, and our own optimiser moves the atoms and the cell, with the stress corrected for the finite cutoff."}, "values": {"volume_Å3_per_atom": 10.35, "density_g_per_cm3": 9.46, "formation_energy_eV_per_atom": -0.714, "band_gap_eV": 0.0, "magnetic_order": "none"}, "structure": {"cell": {"a": 4.99}, "sites": [["Lu", "4a", 0, 0, 0], ["H", "8c", 0.25, 0.25, 0.25]], "relaxed_in": "optB86b-vdW", "starting_structure": "a measured one from the Crystallography Open Database", "before_relaxation": {"space_group": "Fm-3m", "cell": {"a": 5.033}, "sites": [["Lu", "4a", 0, 0, 0], ["H", "8c", 0.25, 0.25, 0.25]]}}, "measured": ["Measured at an unlisted temperature: a = 5.033 Å (Wyckoff, Crystal Structures, volume 1, 1963; COD 9009021). The relaxed volume is 2.5% smaller."], "notes_on_the_results": {"notes": ["Relaxed LuH₂: space group Fm-3m, 3 atoms in the primitive cell, 10.35 Å³ per atom, 9.46 g/cm³", "Neighbours: Lu has 8 H at 2.16 Å and 12 Lu at 3.53 Å [LuH₈ cube]. H has 4 Lu at 2.16 Å.", "Formation energy: −0.714 eV per atom, from hcp Lu (space group P6_3/mmc) and H₂ molecules.", "Magnetism: no moments. No lower state came from starting with parallel spins.", "Band gap (optB86b-vdW): none, so it is a metal. The density of states at the Fermi level, averaged over about 0.1 eV, is 0.20 per eV per atom."]}, "run_times": {"this_calculation": ["VASP, optB86b-vdW single point, 3 runs (3 atoms, light settings): from 10 s (9×9×9 k-mesh) to 29 s (5×5×5 k-mesh, spin-polarised) on 16 vCPUs (AMD EPYC), summing to 57 s.", "The learned potential PET-OMat, finite-difference Hessian to precondition DFT's relaxation, 2 runs (3 atoms): 8 s each on 4 vCPUs (Intel Xeon).", "VASP, optB86b-vdW relaxation, 2 runs (3 atoms, 3 steps): 37 s (9×9×9 k-mesh) and 53 s (15×15×15 k-mesh) on 16 vCPUs (AMD EPYC).", "VASP, optB86b-vdW single point with band energies (3 atoms, 11×11×11 k-mesh, bands at 132 k-points): 21 s on 16 vCPUs (Intel Xeon).", "Together these used 46 vCPU-minutes."]}}